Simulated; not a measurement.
{"formula": "SiS2", "space_group": "P2_1/c", "property": "point defect", "of": {"defect": "Ti on Si's site", "site": ["Si", "4e", 0.3653, 0.1295, 0.0009]}, "method": {"name": "HSE06 supercell at one k-point, with the atoms held where r²SCAN left them after a search in PBEsol, and corrected for its size", "program": "VASP 6.6.1, with our DFT code for the band gap and the permittivities, and pydefect 0.10.1 for the correction"}, "notes": ["VASP then ran HSE06 on five of the defect's structures and on the perfect cell, with the atoms held. Those are the states that were stable in r²SCAN or might become so, with any other spin that lay lowest in PBEsol but that neither of the two could hold, and the hybrid hasn't tested any other charge. The valence-band top is the perfect cell's highest level, moved by r²SCAN's step from its k-point to the true top, and the gap of 3.9 eV is HSE06's by our DFT code.", "Where Ti has a partly filled d or f shell, its levels are less sure, since its structures and spins come from semilocal functionals, and a hybrid too can misplace such a shell.", "An electron that might trap itself beside it wasn't sought. Only the nearest neighbours are listed, so longer bonds may be left out.", "The remaining notes are on the crystal's structure and ground state.", "The gap in r²SCAN is typically 20 to 30% too narrow, by our tests."], "caution": "Some of these results are doubtful; see the notes after them.", "values": {"host_band_gap_eV": 3.86, "stable_charges": [0, -1], "further_charges_may_be_stable": true, "transition_levels": [{"charges": "0/-1", "above_valence_band_eV": 2.68, "below_conduction_band_eV": 1.18}]}, "structure": {"cell": {"a": 7.39, "b": 7.52, "c": 15.081, "beta": 101.89}, "sites": [["Si", "4e", 0.0591, 0.1406, 0.3365], ["Si", "4e", 0.1966, 0.1294, 0.6645], ["Si", "4e", 0.3653, 0.1295, 0.0009], ["S", "4e", 0.0863, 0.611, 0.9036], ["S", "4e", 0.0894, 0.1276, 0.921], ["S", "4e", 0.2242, 0.6228, 0.2308], ["S", "4e", 0.2554, 0.1409, 0.2495], ["S", "4e", 0.4054, 0.1372, 0.5843], ["S", "4e", 0.4143, 0.6184, 0.5713]], "relaxed_in": "r²SCAN", "starting_structure": "a calculated one from the Materials Project"}, "ground_state": {"method": "r²SCAN", "program": "our DFT code", "energy_above_hull_meV_per_atom": 18, "magnetic_order": "none"}, "notes_on_the_results": {"notes": ["Charges from +2 to −4 were calculated, in a supercell of 72 atoms whose images lie 10.5 Å apart. There, at one mean-value k-point, away from Γ, VASP relaxed 25 defect structures with PBEsol, and then, with r²SCAN, the best at each charge that the defect held. A relaxation stops, often at its first step in the second functional, once it is predicted to gain under 4 meV more in the first or 8 meV in the second, and that gain is counted. One that runs out of steps may have up to 50 meV left. The size correction (after Kumagai and Oba) uses a static permittivity of 5.5 to 6.4 by axis. Of three sites it is on the one that is lowest at a charge of 0, by 0.05 and 0.07 eV in PBEsol. Its other charges were started only there, and on another site its levels may differ.", "The study in r²SCAN has these doubts. A hole traps itself beside it by 0.23 eV, and in the perfect crystal by 0.19 eV, so the defect hardly binds it, and the energy and levels at a charge of +1 aren't counted. The hybrid ran only on its structures, so a level beside a charge of +1 isn't settled here either.", "As the Fermi level rises through the gap, the defect's charge goes from 0 to −1. (0/−1) lies 2.68 eV above the valence-band top and 1.18 eV below the conduction-band bottom. No positive state was found to be stable in the gap (though the crossing (+1/0) lies only 0.02 eV inside the valence band).", "Counting from the valence-band top, the study from r²SCAN's energies, in the same gap, has (+1/0) at 0.23 eV; (0/−1) at 2.98 eV. That study's energy at a charge of +1 isn't plain r²SCAN's, whose self-interaction tends to spread a carrier. The trapped hole's energy is taken from its orbital, as calculated in the same structure without that carrier. Not all of that study's levels are settled.", "At a charge of 0, it has 4 S at 2.26 to 2.30 Å, where Si had 4 S at 2.14 Å. At a charge of −1, with one unpaired electron and 91% of the atoms' spin on one Ti, it has 4 S at 2.36 Å, where Si had 4 S at 2.14 Å.", "In HSE06 some of the charge is in a band at a charge of −4, so that state is left out.", "HSE06 often makes so wide a gap too narrow, by a few tenths of an eV or, in the widest, by over 2 eV, so levels may lie further from one edge or both than is given, and one just inside the true gap may be missed.", "The remaining notes are on the crystal's structure and ground state.", "The crystal lies 18 meV per atom above another structure of this formula, one built by analogy with a form of GeS₂, in space group P2_1/c too, whose strongest bonds, judged by their lengths, form layers.", "Another structure of this formula, a measured one (COD 1010272) in space group Ibam, whose strongest bonds, judged by their lengths, form chains, lies 16 meV per atom below the crystal."], "on_the_method": {"known_error": "This sort of defect wasn't checked systematically, but donors' levels deeper than 0.1 eV were 0.3 eV from measured ones on average, and anion vacancies' 0.5 eV."}}, "run_times": {"this_property": ["Our DFT code, r²SCAN single point (36 atoms, 12 k-points): 10 s on 4 vCPUs (AMD EPYC).", "Our DFT code, HSE06 single point with band energies (36 atoms, 9 k-points, bands at 1 k-point): 1.7 min on 32 vCPUs (AMD EPYC).", "Our DFT code, r²SCAN single point with band energies (36 atoms, 24 k-points, bands at 4 k-points): 14 s on 16 vCPUs (AMD EPYC).", "Our DFT code, r²SCAN DFPT Γ-point phonons, permittivity and Born charges with their ground state (36 atoms, 12 k-points, further k-points of its own for the field's response): 2.0 min on 16 vCPUs (AMD EPYC).", "pydefect, finite-size charge corrections, 36 runs: 2 to 6 s each on 4 vCPUs, summing to 1.7 min.", "Its runs, timed or not, include those on the perfect crystal, and the semilocal search for the defect's structures."]}}